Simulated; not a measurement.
{"formula": "Hf2Si", "space_group": "I4/mcm", "property": "electric field gradients and quadrupole couplings", "method": {"name": "r²SCAN", "program": "dft", "known_error": "In our tests on 74 crystals, 83 quadrupole couplings of various elements lay typically 10% from the measured ones, and within 25% four times in five, though small ones can be far off."}, "notes": ["The gradients are for atoms at rest. Vzz is the tensor's principal value of largest size. A coupling is the size of eQVzz/h, for the isotope's tabulated quadrupole moment Q (Stone, IAEA, INDC(NDS)-0833, 2021).", "Spin–orbit coupling is left out, which can move the gradients at and beside Hf. In our tests it moved some heavy elements' by next to nothing, and Bi's in Bi₂Se₃ by over half."], "caution": "Some of these results are doubtful; see the notes after them.", "structure": {"cell": {"a": 6.556, "c": 5.171}, "sites": [["Hf", "8h", 0.1568, 0.6568, 0], ["Si", "4a", 0, 0, 0.25]], "relaxed_in": "r²SCAN", "starting_structure": "a calculated one from the Materials Project"}, "values": {"sites": {"Hf": {"Vzz_1e21_V_per_m2": -5.85, "asymmetry": 0.44, "Vzz_axis": "along c", "isotope": "177Hf", "quadrupole_coupling_size_MHz": 477, "highest_NQR_line_MHz": 100}, "Si": {"Vzz_1e21_V_per_m2": 4.33, "asymmetry": 0.0}}}, "ground_state": {"method": "r²SCAN", "program": "dft", "energy_above_hull_meV_per_atom": 0, "magnetic_order": "none"}, "notes_on_the_results": {"notes": ["At Si, a coarser mesh of k-points may change the gradient by up to a quarter, or by 0.04 × 10²¹ V/m² where it is small."]}, "run_times": {"this_property": ["r²SCAN single point with electric field gradients (6 atoms, 16×16×16 k-mesh): 16 s on 16 vCPUs (AMD EPYC).", "r²SCAN single point with electric field gradients (6 atoms, 12×12×12 k-mesh): 12 s on 4 vCPUs (AMD EPYC).", "Together these used 5.1 vCPU-minutes."]}}